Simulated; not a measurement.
{"formula": "InAlP2", "space_group": "P-4m2", "property": "a dopant's or impurity's charge states, levels and formation energy", "of": {"defect": "Mg on Al's site"}, "series": ["Guests on Al's site in InAlP2 (P-4m2)", "Mg on Al's site in different crystals"], "results": {"r²SCAN": {"method": {"name": "r²SCAN supercell at one k-point, searched from several starting structures in PBEsol, corrected for its size, and set against HSE06's band edges, with the energies of the states that are stable or nearly so from a larger supercell of 96 atoms", "program": "VASP 6.6.1 for the supercells and the alignment of the band edges, and our DFT code for the host's permittivities, gap in HSE06 and competing phases, with our own scripts for the search, the relaxations and the size correction", "known_error": "As it's run here, 23 levels of single acceptors were 0.20 eV from measured ones on average, or 48% of their mean depth, and mostly too deep. It gave no value for 1 more, which may be the harder ones. The tests of the method as it's run here weren't blind: the calculation, and our rules for which values count, were refined after results on those cases had been seen, though nothing was fitted to them. With earlier builds and no larger supercell, a blind test missed our pass mark on 15 acceptors, whose depths were 0.20 eV from measured ones on average (75% of the mean depth), and mostly too large. Formation energies were checked only for 8 interstitial 3d metals in Si, and were 0.43 eV (16%) from measured ones on average, and mostly too low.", "formation_energies": "They are VASP's, all raised by 0.01 eV, which is our DFT code's difference from it on single points at a charge of −1, each with its own elements. That is because VASP's PAW files here are lighter."}, "values": {"host_band_gap_in_HSE06_eV": 2.27, "stable_charges": [0, -1], "transition_levels": [{"charges": "0/-1", "above_valence_band_eV": 0.07, "below_conduction_band_eV": 2.2, "kind": "probably a shallow acceptor"}], "formation_energy_with_fermi_level_at_valence_band_top_eV": {"0": 1.31, "-1": 1.38}, "formation_energy_with_fermi_level_in_mid_gap_eV": 0.25, "growth_for_these_energies": {"favours_the_defect": "most", "chemical_potentials_from_elements_at_0_K_eV": {"Mg": -1.25, "Al": -1.31}, "in_equilibrium_with": ["the phases into which the crystal would decompose, in its place", "solid MgP₄ from the Materials Project", "solid AlP from the Materials Project", "solid Mg₃P₂ from the Materials Project"]}, "unpaired_electrons": {"0": 1, "-1": 0}}, "bader_charges": {"method": "Bader's partition of r²SCAN's density in our DFT code, on VASP's structures and spins, in units of e. They are usually much smaller than formal charges.", "by_the_cell's_charge": {"0": {"guest": 1.62, "atom_that_it_replaces": 2.2, "nearest_neighbours": [{"element": "P", "count": 4, "mean_charge": -1.49, "in_the_perfect_crystal": -1.59}]}, "−1": {"guest": 1.62, "atom_that_it_replaces": 2.2, "nearest_neighbours": [{"element": "P", "count": 4, "mean_charge": -1.55, "in_the_perfect_crystal": -1.59}]}}}, "second_code": {"method": "Our DFT code repeated the stable states in r²SCAN as single points on VASP's structures and spins, with its own PAW files and its own energies of the elements. It then searched each for a lower electronic state, with the spin free and the atoms held. The structures, the band edges, any change in a larger supercell and any hydrogen-like estimate are taken from the first calculation, so those aren't checked.", "levels_above_valence_band": {"(0/−1)": {"VASP_eV": 0.07, "dft_eV": 0.06, "difference_as_percent_of_the_gap": -0.2}}, "formation_energy_from_the_elements_in_mid_gap": {"VASP_eV": 0.29, "dft_eV": 0.3, "difference_as_percent": 5.2}, "search_by_charge": {"0": "It found no state more than 0.05 eV lower.", "−1": "It found no state more than 0.05 eV lower."}}}, "HSE06": {"method": {"name": "HSE06 supercell at one k-point, with the atoms relaxed from where r²SCAN left them after a search in PBEsol, and corrected for its size, with r²SCAN's changes of energy in a larger supercell of 96 atoms", "program": "Our DFT code, after the semilocal runs in VASP 6.6.1, with our own scripts for the search, the relaxations and the size correction", "known_error": "As it's run here, 22 levels of single acceptors were 0.12 eV from measured ones on average, or 29% of their mean depth. It gave no value for 2 more, which may be the harder ones. The tests of the method as it's run here weren't blind: the calculation, and our rules for which values count, were refined after results on those cases had been seen, though nothing was fitted to them."}, "values": {"host_band_gap_eV": 2.27, "stable_charges": [0, -1], "transition_levels": [{"charges": "0/-1", "above_valence_band_eV": 0.16, "below_conduction_band_eV": 2.1, "doubt": "Its hole may be widely spread, which in so small a cell makes it too deep"}]}}, "DD-RSH-CAM": {"method": {"name": "DD-RSH-CAM supercell at one k-point, with the atoms relaxed from where r²SCAN left them after a search in PBEsol, and corrected for its size, with r²SCAN's changes of energy in a larger supercell of 96 atoms", "program": "Our DFT code, after the semilocal runs in VASP 6.6.1, with our own scripts for the search, the relaxations and the size correction", "known_error": "As it's run here, 20 levels of single acceptors were 0.53 eV from measured ones on average, or 122% of their mean depth, and mostly too deep. We count that as a miss. It gave no value for 4 more, which may be the harder ones. The tests of the method as it's run here weren't blind: the calculation, and our rules for which values count, were refined after results on those cases had been seen, though nothing was fitted to them."}, "values": {"host_band_gap_eV": 2.38, "stable_charges": [0, -1], "transition_levels": [{"charges": "0/-1", "above_valence_band_eV": 0.27, "below_conduction_band_eV": 2.11, "doubt": "Its hole may be widely spread, which in so small a cell makes it too deep"}]}}}, "formation_energy_from_the_elements_in_mid_gap": {"about": "The guest comes from its element at 0 K, and any atom that it replaces returns to its own, so no compound limits their chemical potentials. The Fermi level is in the middle of HSE06's gap, and each method has its own lowest charge there. The elements have r²SCAN's structures and magnetic orders in each method, but for weak moments and moves worth under 0.05 eV, and any change that r²SCAN found in a larger supercell is added in each. Unless it's noted otherwise, the r²SCAN and rev-vdW-DF2 values are VASP's, shifted by our DFT code's difference from it on single points in r²SCAN. The HSE06 value comes from the same code and supercells as its levels, with no dispersion forces. The rev-vdW-DF2 value comes from single points in VASP on r²SCAN's structures and spins, at each charge within 0.5 eV of the lowest in r²SCAN. HSE06's and rev-vdW-DF2's formation energies haven't been checked against measurements.", "r²SCAN": {"program": "VASP, shifted towards our DFT code", "charge": -1, "energy_eV": 0.3}, "HSE06": {"program": "our DFT code", "charge": -1, "energy_eV": 0.38, "by_charge_with_fermi_level_at_valence_band_top_eV": {"0": 1.35, "−1": 1.51}}, "rev-vdW-DF2": {"program": "VASP, shifted towards our DFT code", "charge": -1, "energy_eV": 0.31}, "agreement": {"on_the_sign": "they agree", "spread_eV": 0.08, "spread_as_percent_of_the_mean_size": 24}}, "explaining_quantities": {"about": "These are for the first supercell, and the charges that came out stable, except those whose energy is only an estimate. Each functional relaxes from the last one's structure, and stops once it's predicted to gain under 8 meV more (16 in r²SCAN, after its first step), so distances may be a few hundredths of an Å off its own minimum, or still the last one's. One k-point can split bonds that should be equal, by as much as 6% for a soft centre in a narrow gap, and so a splitting of that size doesn't show a real distortion. A guest's move off its site may be false too. Orbitals are Kohn–Sham ones at the supercell's one k-point, which misses the band edges, and count from that functional's own valence-band top with no correction for the cell's charge, so they aren't transition levels. The nearest atoms needn't all be bonded.", "host_band_edges_on_r²SCAN's_structure_with_the_mean_potentials_aligned": {"r²SCAN": {"valence_band_top_eV": 0.0, "conduction_band_bottom_eV": 1.92}, "HSE06": {"valence_band_top_eV": -0.27, "conduction_band_bottom_eV": 2.0}}, "host_static_permittivity_in_r²SCAN_principal_values": [10.9, 10.9, 11.0], "r²SCAN": {"moments_and_shares": "within VASP's atomic spheres", "nearest_atoms_of_the_replaced_atom_Å": {"P": [2.39, 2.39, 2.39, 2.39]}, "by_charge": {"0": {"no_atom_moved_in_this_functional": true, "nearest_atoms_Å": {"P": [2.49, 2.5, 2.52, 2.53]}, "guest_off_its_site_Å": 0.02, "largest_move_of_a_host_atom_Å": 0.15, "the_cell's_moment_μB": 1, "moment_on_the_guest_μB": 0.0, "highest_filled_orbital": {"eV": -0.34, "percent_on_the_guest": 0}, "lowest_empty_orbital": {"eV": -0.19, "percent_on_the_guest": 1}}, "-1": {"no_atom_moved_in_this_functional": true, "nearest_atoms_Å": {"P": [2.5, 2.5, 2.5, 2.51]}, "guest_off_its_site_Å": 0.01, "the_cell's_moment_μB": 0, "highest_filled_orbital": {"eV": -0.24, "percent_on_the_guest": 1}, "lowest_empty_orbital": {"eV": 2.23, "percent_on_the_guest": 1}}}}, "HSE06": {"moments_and_shares": "Hirshfeld's and Voronoi's, in our DFT code", "nearest_atoms_of_the_replaced_atom_Å": {"P": [2.39, 2.39, 2.39, 2.39]}, "by_charge": {"0": {"nearest_atoms_Å": {"P": [2.49, 2.51, 2.52, 2.54]}, "guest_off_its_site_Å": 0.02, "largest_move_of_a_host_atom_Å": 0.15, "the_cell's_moment_μB": 1, "moment_on_the_guest_μB": 0.02, "highest_filled_orbital": {"eV": -0.39, "percent_on_the_guest": 0}, "lowest_empty_orbital": {"eV": 0.04, "percent_on_the_guest": 2}}, "-1": {"no_atom_moved_in_this_functional": true, "nearest_atoms_Å": {"P": [2.5, 2.5, 2.5, 2.51]}, "guest_off_its_site_Å": 0.01, "the_cell's_moment_μB": 0, "highest_filled_orbital": {"eV": -0.28, "percent_on_the_guest": 2}, "lowest_empty_orbital": {"eV": 2.61, "percent_on_the_guest": 1}}}}, "DD-RSH-CAM": {"moments_and_shares": "Hirshfeld's and Voronoi's, in our DFT code", "nearest_atoms_of_the_replaced_atom_Å": {"P": [2.39, 2.39, 2.39, 2.39]}, "by_charge": {"0": {"nearest_atoms_Å": {"P": [2.49, 2.5, 2.52, 2.53]}, "guest_off_its_site_Å": 0.02, "largest_move_of_a_host_atom_Å": 0.15, "the_cell's_moment_μB": 1, "moment_on_the_guest_μB": 0.02, "highest_filled_orbital": {"eV": -0.38, "percent_on_the_guest": 0}, "lowest_empty_orbital": {"eV": 0.25, "percent_on_the_guest": 2}}, "-1": {"no_atom_moved_in_this_functional": true, "nearest_atoms_Å": {"P": [2.49, 2.5, 2.5, 2.5]}, "guest_off_its_site_Å": 0.01, "the_cell's_moment_μB": 0, "highest_filled_orbital": {"eV": -0.28, "percent_on_the_guest": 2}, "lowest_empty_orbital": {"eV": 2.73, "percent_on_the_guest": 1}}}}}, "structure": {"host": {"relaxed_in": "r²SCAN", "relaxed_by": "our DFT code", "cell": {"a": 4.016, "c": 5.694}, "sites": [["In", "1a", 0, 0, 0], ["Al", "1c", 0.5, 0.5, 0.5], ["P", "2g", 0, 0.5, 0.2724]], "starting_structure": "a calculated one, made by putting other elements into a structure from the Materials Project or the Crystallography Open Database and relaxing it with the learned potential PET-OMat"}, "defect_in_r²SCAN": {"supercell_vectors_Å": [[-4.016, -8.033, -5.694], [4.016, -8.033, 5.694], [-8.033, 4.016, 5.694]], "the_16_nearest_atoms_from_the_guest_by_charge_Å": {"0": [["P", 2.11, 0.0, -1.34], ["P", -2.12, 0.0, -1.33], ["P", -0.02, 2.12, 1.36], ["P", -0.02, -2.13, 1.37], ["In", 2.0, -2.03, 2.83], ["In", 1.99, 2.05, 2.83], ["In", 2.03, -1.99, -2.86], ["Al", 0.01, -4.04, -0.01], ["In", 2.02, 2.0, -2.86], ["Al", -0.02, 4.04, 0.0], ["Al", 4.04, 0.02, -0.02], ["In", -2.03, 2.04, 2.84], ["In", -2.03, -2.02, 2.85], ["In", -2.05, -1.99, -2.88], ["In", -2.05, 1.99, -2.89], ["Al", -4.08, -0.01, -0.05]], "-1": [["P", 0.0, -2.1, 1.35], ["P", 0.0, 2.11, 1.34], ["P", -2.11, 0.0, -1.34], ["P", 2.12, 0.01, -1.34], ["In", -1.99, -2.02, 2.86], ["Al", 0.01, -4.03, 0.03], ["In", -2.04, -1.99, -2.85], ["In", 2.04, -1.99, -2.85], ["In", 2.0, -2.03, 2.85], ["In", -2.0, 2.05, 2.85], ["In", -2.04, 2.0, -2.85], ["In", 2.04, 2.0, -2.85], ["Al", -0.02, 4.04, 0.03], ["In", 2.0, 2.05, 2.85], ["Al", 4.05, 0.02, -0.02], ["Al", -4.06, 0.0, -0.04]]}}}, "notes": {"on all the methods": ["Charges from +1 to −1 were calculated, in a supercell of 48 atoms whose images lie 10.6 Å apart. There, at one mean-value k-point, away from Γ, VASP relaxed 17 defect structures with PBEsol, and then, with r²SCAN, the best at each charge that the defect held. A relaxation stops, often at its first step in the second functional, once it is predicted to gain under 4 meV more in the first or 8 meV in the second (16 after its first step), and that gain is counted. One that runs out of steps may have up to 50 meV left. The size correction (after Kumagai and Oba) uses a static permittivity of 10.9 to 11.0 by axis. Of the structures in PBEsol, 8 began from random distortions, at charges of 0 and −1. Where PBEsol left other forms near the best there, the lowest few were relaxed in r²SCAN too. That stage found no clearly lower state that is counted.", "Only the nearest neighbours are listed, so longer bonds may be left out.", "Every value leaves out spin–orbit coupling, which in r²SCAN narrows the host's gap by 0.05 eV (3%).", "The host was relaxed with its symmetry kept. On a coarser k-mesh that both codes took, VASP's gap with the supercell's PAW files differs from our DFT code's in HSE06 by +0.003 eV (+0.1%), and in DD-RSH-CAM by +0.011 eV (+0.5%).", "DD-RSH-CAM's share of exact exchange comes from the electronic permittivity in r²SCAN, and wasn't made self-consistent. Fitted to the screening in the random-phase approximation on r²SCAN's bands, its inverse range is 1.22 Å⁻¹.", "The search can still miss a lower structure. In 91 settled defects of a random sample, twelve further random starting structures at each charge that they held lowered the least energy at some Fermi level by over 0.1 eV in 11, in r²SCAN's first supercell. The median of those falls was 0.4 eV (17% of the gap), and the largest 1.9 eV. Counting unstable charges too, 27 of 424 states fell by over 0.1 eV. This record's values include no such further random structures.", "To scale any error here, 0.1 eV is 4.4% of this crystal's gap in HSE06. The tests and other runs of ours that the methods' notes cite mostly used earlier builds of the programs."], "on r²SCAN": ["Aligned by the mean electrostatic potential, HSE06's valence-band top lies 0.27 eV below r²SCAN's, and its conduction-band bottom 0.08 eV above r²SCAN's, whose gap is 1.92 eV with the supercell's settings. Unless it is said below, a deep level stays put while those edges move, so its depth changes by that edge's shift.", "With r²SCAN, VASP also relaxed the states that are stable or nearly so in a larger supercell, of 96 atoms whose images lie 13.9 Å apart, and corrected them likewise. That changed their energies by −0.18 eV at 0 and −0.02 eV at −1. The results include those changes, while the structures are the first cell's. Any other charge takes the change of the nearest one that was repeated. Counting from the valence-band top, the first cell alone gave (0/−1) shallow, about 0.057 eV from the valence-band top by a hydrogen-like model.", "At a charge of 0 the hole has a wide orbital made of the band's own states, so that hole's energy is counted from the valence-band top, and moves with it from r²SCAN to HSE06.", "At a charge of −1, it has 4 P at 2.50 Å, where Al had 4 P at 2.39 Å. At a charge of 0, with one unpaired electron and 60% of the atoms' spin on seven P, it has 4 P at 2.49 to 2.53 Å, where Al had 4 P at 2.39 Å.", "These energies put the crystal 14 meV per atom above its competing phases of other formulas, which is within the functional's error, so it is taken as level with them, which narrows the chemical potentials' range or fixes them.", "With the Fermi level at the valence-band top, the formation energy is 1.74 eV at a charge of +1. By these runs that charge is never stable, and in a larger cell the defect may not keep it.", "With the Fermi level less than 0.89 eV below the conduction-band bottom its energy is below zero, so it would form until it had pushed the Fermi level back.", "The level (0/−1) is probably shallow, since nearly all of its depth is the correction for the cell's size.", "The chemical potentials rest on energies at 0 K in r²SCAN, by our DFT code, of the elements, the host and any competing phases, each relaxed within its symmetry and searched for lower magnetic states in small cells. Those phases were picked from lists of known and predicted crystals by earlier calculations and learned potentials' estimates, so one may have been missed. Unmeasured cells that seem to be only the host with a little of the guest weren't counted."], "on HSE06": ["Our DFT code then relaxed the perfect cell and three of the defect's structures in HSE06, on the same lattice. The perfect cell's atoms hardly moved. The valence-band top and the gap of 2.27 eV are HSE06's by our DFT code for the crystal's own cell, whose atoms were relaxed likewise, but on a k-mesh and with its symmetry kept. That hardly changed the gap.", "A carrier that is widely spread in r²SCAN isn't shown to be localised in the hybrid. In so small a cell such a hole's exchange with itself and the size correction tend to make its level too deep, and it may really be shallow.", "At each structure's end our DFT code searched for a lower electronic state, with the net spin free. The atoms were held in that search, so it can miss a state that is lower only once they have moved. For the states that count it found none more than 0.03 eV lower.", "With r²SCAN, VASP also relaxed the states that are stable or nearly so in a larger supercell, of 96 atoms whose images lie 13.9 Å apart, and corrected them likewise. That changed their energies by −0.18 eV at 0 and −0.02 eV at −1. HSE06 wasn't run in that cell, and its energies at those charges are given the same changes. Any other charge takes the change of the nearest one that was repeated.", "As the Fermi level rises through the gap, the defect's charge goes from 0 to −1. (0/−1) lies 0.16 eV above the valence-band top and 2.10 eV below the conduction-band bottom. No positive state was found to be stable in the gap (though the crossing (+1/0) lies only 0.38 eV inside the valence band).", "Counting from the valence-band top, the study from r²SCAN's energies, in the same gap, has (0/−1) at 0.07 eV.", "At a charge of −1, it has 4 P at 2.50 Å, where Al had 4 P at 2.39 Å. At a charge of 0, with one unpaired electron and 58% of the atoms' spin on six P, it has 4 P at 2.49 to 2.54 Å, where Al had 4 P at 2.39 Å.", "The defect's own relaxation in HSE06 gained 0.01 eV at +1, 0.01 eV at 0 and 0.00 eV at −1.", "The following capture's numbers are only for information, and aren't settled, since a carrier has a wide orbital, which so small a cell confines. At a charge of 0 the defect can capture an electron from the conduction-band bottom, which frees 2.10 eV. The atoms then move, by 1.0 amu^½ Å in mass-weighted distance, and give 0.12 eV to phonons, so the emission peaks at 1.99 eV. Of that relaxation, 0.05 eV is the correction for the cell's size, mostly for the ions' polarisation beyond it. The motion and its forces are only those within the cell. They relax too little within the cell for the phonons' energy to be told from noise, but by a classical estimate the band is 0.18 eV wide at half its height at 300 K. As it came, that energy is 36 meV, for a Huang–Rhys factor of 3.2, which is only for information. The two states' parabolas cross 8.5 eV up, which is the classical barrier to capture without light. Any error in HSE06's gap passes into these energies."], "on DD-RSH-CAM": ["Our DFT code then relaxed the perfect cell and three of the defect's structures in DD-RSH-CAM, on the same lattice. The perfect cell's atoms moved by up to 0.01 Å, which gained 0.00 eV, and the defect's structures were given the same moves beforehand. The valence-band top and the gap of 2.38 eV are DD-RSH-CAM's by our DFT code for the crystal's own cell, whose atoms were relaxed likewise, but on a k-mesh and with its symmetry kept. That hardly changed the gap. DD-RSH-CAM's share of exact exchange falls from 100% at short range to 12% at long range, which is the inverse of the crystal's electronic permittivity, and is half way between at 0.4 Å.", "A carrier that is widely spread in r²SCAN isn't shown to be localised in the hybrid. In so small a cell such a hole's exchange with itself and the size correction tend to make its level too deep, and it may really be shallow.", "At each structure's end our DFT code searched for a lower electronic state, with the net spin free. The atoms were held in that search, so it can miss a state that is lower only once they have moved. For the states that count it found none more than 0.03 eV lower.", "With r²SCAN, VASP also relaxed the states that are stable or nearly so in a larger supercell, of 96 atoms whose images lie 13.9 Å apart, and corrected them likewise. That changed their energies by −0.18 eV at 0 and −0.02 eV at −1. DD-RSH-CAM wasn't run in that cell, and its energies at those charges are given the same changes. Any other charge takes the change of the nearest one that was repeated.", "As the Fermi level rises through the gap, the defect's charge goes from 0 to −1. (0/−1) lies 0.27 eV above the valence-band top and 2.11 eV below the conduction-band bottom. No positive state was found to be stable in the gap (though the crossing (+1/0) lies only 0.27 eV inside the valence band).", "Counting from the valence-band top, the study from r²SCAN's energies, in HSE06's gap of 2.3 eV, has (0/−1) at 0.07 eV. That puts (0/−1) 2.20 eV below HSE06's conduction-band bottom.", "At a charge of −1, it has 4 P at 2.50 Å, where Al had 4 P at 2.39 Å. At a charge of 0, with one unpaired electron and 58% of the atoms' spin on six P, it has 4 P at 2.49 to 2.53 Å, where Al had 4 P at 2.39 Å.", "The defect's own relaxation in DD-RSH-CAM gained 0.01 eV at +1, 0.01 eV at 0 and 0.00 eV at −1.", "The following capture's numbers are only for information, and aren't settled, since a carrier has a wide orbital, which so small a cell confines. At a charge of 0 the defect can capture an electron from the conduction-band bottom, which frees 2.11 eV. The atoms then move, by 0.9 amu^½ Å in mass-weighted distance, and give 0.11 eV to phonons, so the emission peaks at 1.99 eV. Of that relaxation, 0.05 eV is the correction for the cell's size, mostly for the ions' polarisation beyond it. The motion and its forces are only those within the cell. They relax too little within the cell for the phonons' energy to be told from noise, but by a classical estimate the band is 0.18 eV wide at half its height at 300 K. As it came, that energy is 36 meV, for a Huang–Rhys factor of 3.1, which is only for information. The two states' parabolas cross 8.7 eV up, which is the classical barrier to capture without light. Any error in DD-RSH-CAM's gap passes into these energies."]}, "run_times": ["HSE06 single point, with a search for lower states, in our DFT code, 2 runs (48 atoms): 42 to 66 s each on 8 vCPUs (AMD EPYC).", "HSE06 relaxation, with a search for lower states, in our DFT code, 4 runs (48 atoms): 31 to 1,106 s each on 8 vCPUs (AMD EPYC, Intel Xeon).", "HSE06 band edges of the host in our DFT code (4 atoms): 3 s on 16 vCPUs (AMD EPYC).", "HSE06 relaxation of the host's own cell in our DFT code (4 atoms): 10 s on 8 vCPUs (Intel Xeon).", "HSE06 band edges of the host in our DFT code (4 atoms): 5 s on 8 vCPUs (AMD EPYC).", "DD-RSH-CAM single point, with a search for lower states, in our DFT code, 2 runs (48 atoms): 85 to 94 s each on 8 vCPUs (AMD EPYC).", "DD-RSH-CAM relaxation, with a search for lower states, in our DFT code, 4 runs (48 atoms): 56 to 918 s each on 8 vCPUs (AMD EPYC, Intel Xeon).", "DD-RSH-CAM band edges of the host in our DFT code (4 atoms): 5 s on 16 vCPUs (AMD EPYC).", "DD-RSH-CAM relaxation of the host's own cell in our DFT code (4 atoms): 28 s on 8 vCPUs (Intel Xeon).", "DD-RSH-CAM band edges of the host in our DFT code (4 atoms): 12 s on 8 vCPUs (Intel Xeon).", "HSE06 single point of a reference in our DFT code, 2 runs (1 to 2 atoms): 11 to 17 s each on 8 vCPUs (AMD EPYC).", "r²SCAN single point, with a search for lower states, in our DFT code, 3 runs (48 atoms): 45 to 98 s each on 8 vCPUs (AMD EPYC, Intel Xeon).", "r²SCAN single point of a reference in our DFT code, 2 runs (1 to 2 atoms): 6 to 7 s each on 8 vCPUs (Intel Xeon)."]}